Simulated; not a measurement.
{"series": "Quadrupole couplings: perfect cells of amorphous In–Ga–Zn oxide (In:Ga:Zn = 5:1:6)", "what_changes": "the cell, or the atom", "about": "These values are gathered from the members' own records, and the series may have further members that aren't given here. A pair of members is compared in the methods that have both. The methods disagree on it if two put it in opposite orders, each by more than any stated margin, and it's otherwise too close to tell if one is within that margin. Signs are counted likewise. A percentage is null where the mean size is within the margin. Agreement between methods doesn't show that they're right.", "quantities": [{"quantity": "the mean size of ¹¹⁵In's C_Q over a cell's atoms, in MHz", "methods_and_checks": ["Plane-wave PAW DFT in VASP 6.6.1, with the potentials In_d, Ga_d_GW, Zn, O and H, at 450 eV, in a periodic amorphous cell of about 72 metal atoms, made self-consistent at the one k-point (¼, ¼, ¼). Each run begins with a rough one in PBEsol, which in a charged cell gives a BRMIX warning, as it starts from neutral atoms. Every run is a single point at a structure that r²SCAN relaxed in our DFT code, in a cell that a learned potential had quenched. r²SCAN and LAK are meta-GGAs, and HSE06 is a screened hybrid. A quadrupole coupling, as NMR sees it, is C_Q = eQV_zz/h, where V_zz is the largest principal value in size of the electric field gradient at the nucleus, with the atoms at rest and no spin. η is that tensor's asymmetry, from 0 to 1, and near 1 the sign of C_Q means little. Q is 2.85783 for ²H, −25.58 for ¹⁷O, 772 for ¹¹⁵In, 107 for ⁷¹Ga and 122 for ⁶⁷Zn, in mb (Pyykkö, Mol. Phys. 116, 1328, 2018), the last good to 8%. The cores are frozen, so their polarisation is left out. Semicore r²SCAN frees the s and p shells under the metals' d shells, with their _sv_GW potentials at 520 eV. In, Ga and Zn count as bonded to O within 2.65, 2.35 and 2.5 Å, and to H within 2.45, 2.2 and 2.25, and H to O within 1.3. Against PySCF's r²SCAN with all electrons in 11 small molecules, the gradients at In, Ga and Zn were on average 10 to 12% too small with the usual potentials, and 2 to 4% with semicore ones, which free the next s and p shells. With either they were about 4% too small at O, and 3% too large at H. In four cells of amorphous InGaZnO₄, semicore potentials raised In's by 10%, Ga's by 9% and Zn's by 4%. No value here is corrected for that. In five defects' cells with the usual potentials, a cutoff of 600 eV or four k-points moved an element's in r²SCAN by under 1% on average. No larger cell was tried, and no second code has repeated a film. Against seven measured couplings of Zn, Ga and O in crystalline oxides and hydroxides, r²SCAN's median miss was 20%, which misses our bar of 15%, LAK's 20% and HSE06's 18%. r²SCAN's were 20 to 26% too small at three Ga, 43% at the one Zn, and up to 17% too large at three O. With semicore potentials, which we tried afterwards, its median miss was 18%. We found none at In or H, or in a film."], "members": [{"member": "cell 1", "r²SCAN": 203.0, "LAK": 201.0, "HSE06": 214.0, "semicore r²SCAN": 224.0}, {"member": "cell 2", "r²SCAN": 186.0, "LAK": 184.0, "HSE06": 196.0, "semicore r²SCAN": 204.0}, {"member": "cell 3", "r²SCAN": 220.0, "LAK": 218.0, "HSE06": 232.0, "semicore r²SCAN": 240.0}, {"member": "cell 4", "r²SCAN": 183.0, "LAK": 181.0, "HSE06": 193.0, "semicore r²SCAN": 199.0}, {"member": "cell 5", "r²SCAN": 195.0, "LAK": 193.0, "HSE06": 205.0, "semicore r²SCAN": 212.0}, {"member": "cell 6", "r²SCAN": 192.0, "LAK": 190.0, "HSE06": 203.0, "semicore r²SCAN": 209.0}, {"member": "cell 7", "r²SCAN": 192.0, "LAK": 191.0, "HSE06": 203.0, "semicore r²SCAN": 210.0}], "agreement": {"margin": 2.0, "all methods": {"on_each_member's_sign": {"agree": 7, "disagree": 0}, "on_each_pair's_order": {"agree": 18, "disagree": 0, "too_close_to_tell": 3}}, "LAK against r²SCAN": {"on_each_member's_sign": {"agree": 7, "disagree": 0}, "on_each_pair's_order": {"agree": 19, "disagree": 0, "too_close_to_tell": 2}, "mean_difference": -1.86, "mean_absolute_difference_as_percent_of_the_mean_size": 0.9, "mean_absolute_difference_in_changes_between_members_as_percent_of_their_mean_size": 2.0}, "HSE06 against r²SCAN": {"on_each_member's_sign": {"agree": 7, "disagree": 0}, "on_each_pair's_order": {"agree": 18, "disagree": 0, "too_close_to_tell": 3}, "mean_difference": 10.7, "mean_absolute_difference_as_percent_of_the_mean_size": 5.5, "mean_absolute_difference_in_changes_between_members_as_percent_of_their_mean_size": 6.1}, "semicore r²SCAN against r²SCAN": {"on_each_member's_sign": {"agree": 7, "disagree": 0}, "on_each_pair's_order": {"agree": 19, "disagree": 0, "too_close_to_tell": 2}, "mean_difference": 18.1, "mean_absolute_difference_as_percent_of_the_mean_size": 9.3, "mean_absolute_difference_in_changes_between_members_as_percent_of_their_mean_size": 14.9}}}, {"quantity": "the mean size of ⁷¹Ga's C_Q over a cell's atoms, in MHz", "methods_and_checks": ["Plane-wave PAW DFT in VASP 6.6.1, with the potentials In_d, Ga_d_GW, Zn, O and H, at 450 eV, in a periodic amorphous cell of about 72 metal atoms, made self-consistent at the one k-point (¼, ¼, ¼). Each run begins with a rough one in PBEsol, which in a charged cell gives a BRMIX warning, as it starts from neutral atoms. Every run is a single point at a structure that r²SCAN relaxed in our DFT code, in a cell that a learned potential had quenched. r²SCAN and LAK are meta-GGAs, and HSE06 is a screened hybrid. A quadrupole coupling, as NMR sees it, is C_Q = eQV_zz/h, where V_zz is the largest principal value in size of the electric field gradient at the nucleus, with the atoms at rest and no spin. η is that tensor's asymmetry, from 0 to 1, and near 1 the sign of C_Q means little. Q is 2.85783 for ²H, −25.58 for ¹⁷O, 772 for ¹¹⁵In, 107 for ⁷¹Ga and 122 for ⁶⁷Zn, in mb (Pyykkö, Mol. Phys. 116, 1328, 2018), the last good to 8%. The cores are frozen, so their polarisation is left out. Semicore r²SCAN frees the s and p shells under the metals' d shells, with their _sv_GW potentials at 520 eV. In, Ga and Zn count as bonded to O within 2.65, 2.35 and 2.5 Å, and to H within 2.45, 2.2 and 2.25, and H to O within 1.3. Against PySCF's r²SCAN with all electrons in 11 small molecules, the gradients at In, Ga and Zn were on average 10 to 12% too small with the usual potentials, and 2 to 4% with semicore ones, which free the next s and p shells. With either they were about 4% too small at O, and 3% too large at H. In four cells of amorphous InGaZnO₄, semicore potentials raised In's by 10%, Ga's by 9% and Zn's by 4%. No value here is corrected for that. In five defects' cells with the usual potentials, a cutoff of 600 eV or four k-points moved an element's in r²SCAN by under 1% on average. No larger cell was tried, and no second code has repeated a film. Against seven measured couplings of Zn, Ga and O in crystalline oxides and hydroxides, r²SCAN's median miss was 20%, which misses our bar of 15%, LAK's 20% and HSE06's 18%. r²SCAN's were 20 to 26% too small at three Ga, 43% at the one Zn, and up to 17% too large at three O. With semicore potentials, which we tried afterwards, its median miss was 18%. We found none at In or H, or in a film."], "members": [{"member": "cell 1", "r²SCAN": 18.5, "LAK": 18.6, "HSE06": 19.4, "semicore r²SCAN": 20.1}, {"member": "cell 2", "r²SCAN": 18.4, "LAK": 18.4, "HSE06": 19.1, "semicore r²SCAN": 20.0}, {"member": "cell 3", "r²SCAN": 17.7, "LAK": 17.7, "HSE06": 18.3, "semicore r²SCAN": 19.5}, {"member": "cell 4", "r²SCAN": 15.9, "LAK": 16.0, "HSE06": 16.5, "semicore r²SCAN": 17.3}, {"member": "cell 5", "r²SCAN": 15.0, "LAK": 15.1, "HSE06": 15.6, "semicore r²SCAN": 16.2}, {"member": "cell 6", "r²SCAN": 17.0, "LAK": 17.1, "HSE06": 17.8, "semicore r²SCAN": 18.3}, {"member": "cell 7", "r²SCAN": 12.6, "LAK": 12.6, "HSE06": 13.2, "semicore r²SCAN": 13.7}], "agreement": {"margin": 0.2, "all methods": {"on_each_member's_sign": {"agree": 7, "disagree": 0}, "on_each_pair's_order": {"agree": 20, "disagree": 0, "too_close_to_tell": 1}}, "LAK against r²SCAN": {"on_each_member's_sign": {"agree": 7, "disagree": 0}, "on_each_pair's_order": {"agree": 20, "disagree": 0, "too_close_to_tell": 1}, "mean_difference": 0.0571, "mean_absolute_difference_as_percent_of_the_mean_size": 0.3, "mean_absolute_difference_in_changes_between_members_as_percent_of_their_mean_size": 2.3}, "HSE06 against r²SCAN": {"on_each_member's_sign": {"agree": 7, "disagree": 0}, "on_each_pair's_order": {"agree": 20, "disagree": 0, "too_close_to_tell": 1}, "mean_difference": 0.686, "mean_absolute_difference_as_percent_of_the_mean_size": 4.2, "mean_absolute_difference_in_changes_between_members_as_percent_of_their_mean_size": 5.3}, "semicore r²SCAN against r²SCAN": {"on_each_member's_sign": {"agree": 7, "disagree": 0}, "on_each_pair's_order": {"agree": 20, "disagree": 0, "too_close_to_tell": 1}, "mean_difference": 1.43, "mean_absolute_difference_as_percent_of_the_mean_size": 8.7, "mean_absolute_difference_in_changes_between_members_as_percent_of_their_mean_size": 12.2}}}, {"quantity": "the mean size of ⁶⁷Zn's C_Q over a cell's atoms, in MHz", "methods_and_checks": ["Plane-wave PAW DFT in VASP 6.6.1, with the potentials In_d, Ga_d_GW, Zn, O and H, at 450 eV, in a periodic amorphous cell of about 72 metal atoms, made self-consistent at the one k-point (¼, ¼, ¼). Each run begins with a rough one in PBEsol, which in a charged cell gives a BRMIX warning, as it starts from neutral atoms. Every run is a single point at a structure that r²SCAN relaxed in our DFT code, in a cell that a learned potential had quenched. r²SCAN and LAK are meta-GGAs, and HSE06 is a screened hybrid. A quadrupole coupling, as NMR sees it, is C_Q = eQV_zz/h, where V_zz is the largest principal value in size of the electric field gradient at the nucleus, with the atoms at rest and no spin. η is that tensor's asymmetry, from 0 to 1, and near 1 the sign of C_Q means little. Q is 2.85783 for ²H, −25.58 for ¹⁷O, 772 for ¹¹⁵In, 107 for ⁷¹Ga and 122 for ⁶⁷Zn, in mb (Pyykkö, Mol. Phys. 116, 1328, 2018), the last good to 8%. The cores are frozen, so their polarisation is left out. Semicore r²SCAN frees the s and p shells under the metals' d shells, with their _sv_GW potentials at 520 eV. In, Ga and Zn count as bonded to O within 2.65, 2.35 and 2.5 Å, and to H within 2.45, 2.2 and 2.25, and H to O within 1.3. Against PySCF's r²SCAN with all electrons in 11 small molecules, the gradients at In, Ga and Zn were on average 10 to 12% too small with the usual potentials, and 2 to 4% with semicore ones, which free the next s and p shells. With either they were about 4% too small at O, and 3% too large at H. In four cells of amorphous InGaZnO₄, semicore potentials raised In's by 10%, Ga's by 9% and Zn's by 4%. No value here is corrected for that. In five defects' cells with the usual potentials, a cutoff of 600 eV or four k-points moved an element's in r²SCAN by under 1% on average. No larger cell was tried, and no second code has repeated a film. Against seven measured couplings of Zn, Ga and O in crystalline oxides and hydroxides, r²SCAN's median miss was 20%, which misses our bar of 15%, LAK's 20% and HSE06's 18%. r²SCAN's were 20 to 26% too small at three Ga, 43% at the one Zn, and up to 17% too large at three O. With semicore potentials, which we tried afterwards, its median miss was 18%. We found none at In or H, or in a film."], "members": [{"member": "cell 1", "r²SCAN": 20.4, "LAK": 20.8, "HSE06": 21.0, "semicore r²SCAN": 21.3}, {"member": "cell 2", "r²SCAN": 20.6, "LAK": 21.0, "HSE06": 21.1, "semicore r²SCAN": 21.5}, {"member": "cell 3", "r²SCAN": 20.5, "LAK": 20.9, "HSE06": 21.1, "semicore r²SCAN": 21.3}, {"member": "cell 4", "r²SCAN": 20.1, "LAK": 20.4, "HSE06": 20.6, "semicore r²SCAN": 20.7}, {"member": "cell 5", "r²SCAN": 21.8, "LAK": 22.2, "HSE06": 22.3, "semicore r²SCAN": 22.6}, {"member": "cell 6", "r²SCAN": 21.1, "LAK": 21.5, "HSE06": 21.5, "semicore r²SCAN": 22.0}, {"member": "cell 7", "r²SCAN": 20.5, "LAK": 20.9, "HSE06": 21.1, "semicore r²SCAN": 21.2}], "agreement": {"margin": 0.2, "all methods": {"on_each_member's_sign": {"agree": 7, "disagree": 0}, "on_each_pair's_order": {"agree": 15, "disagree": 0, "too_close_to_tell": 6}}, "LAK against r²SCAN": {"on_each_member's_sign": {"agree": 7, "disagree": 0}, "on_each_pair's_order": {"agree": 15, "disagree": 0, "too_close_to_tell": 6}, "mean_difference": 0.386, "mean_absolute_difference_as_percent_of_the_mean_size": 1.9, "mean_absolute_difference_in_changes_between_members_as_percent_of_their_mean_size": 4.5}, "HSE06 against r²SCAN": {"on_each_member's_sign": {"agree": 7, "disagree": 0}, "on_each_pair's_order": {"agree": 15, "disagree": 0, "too_close_to_tell": 6}, "mean_difference": 0.529, "mean_absolute_difference_as_percent_of_the_mean_size": 2.6, "mean_absolute_difference_in_changes_between_members_as_percent_of_their_mean_size": 13.6}, "semicore r²SCAN against r²SCAN": {"on_each_member's_sign": {"agree": 7, "disagree": 0}, "on_each_pair's_order": {"agree": 15, "disagree": 0, "too_close_to_tell": 6}, "mean_difference": 0.8, "mean_absolute_difference_as_percent_of_the_mean_size": 3.9, "mean_absolute_difference_in_changes_between_members_as_percent_of_their_mean_size": 21.2}}}, {"quantity": "the mean size of ¹⁷O's C_Q over a cell's atoms, in MHz", "methods_and_checks": ["Plane-wave PAW DFT in VASP 6.6.1, with the potentials In_d, Ga_d_GW, Zn, O and H, at 450 eV, in a periodic amorphous cell of about 72 metal atoms, made self-consistent at the one k-point (¼, ¼, ¼). Each run begins with a rough one in PBEsol, which in a charged cell gives a BRMIX warning, as it starts from neutral atoms. Every run is a single point at a structure that r²SCAN relaxed in our DFT code, in a cell that a learned potential had quenched. r²SCAN and LAK are meta-GGAs, and HSE06 is a screened hybrid. A quadrupole coupling, as NMR sees it, is C_Q = eQV_zz/h, where V_zz is the largest principal value in size of the electric field gradient at the nucleus, with the atoms at rest and no spin. η is that tensor's asymmetry, from 0 to 1, and near 1 the sign of C_Q means little. Q is 2.85783 for ²H, −25.58 for ¹⁷O, 772 for ¹¹⁵In, 107 for ⁷¹Ga and 122 for ⁶⁷Zn, in mb (Pyykkö, Mol. Phys. 116, 1328, 2018), the last good to 8%. The cores are frozen, so their polarisation is left out. Semicore r²SCAN frees the s and p shells under the metals' d shells, with their _sv_GW potentials at 520 eV. In, Ga and Zn count as bonded to O within 2.65, 2.35 and 2.5 Å, and to H within 2.45, 2.2 and 2.25, and H to O within 1.3. Against PySCF's r²SCAN with all electrons in 11 small molecules, the gradients at In, Ga and Zn were on average 10 to 12% too small with the usual potentials, and 2 to 4% with semicore ones, which free the next s and p shells. With either they were about 4% too small at O, and 3% too large at H. In four cells of amorphous InGaZnO₄, semicore potentials raised In's by 10%, Ga's by 9% and Zn's by 4%. No value here is corrected for that. In five defects' cells with the usual potentials, a cutoff of 600 eV or four k-points moved an element's in r²SCAN by under 1% on average. No larger cell was tried, and no second code has repeated a film. Against seven measured couplings of Zn, Ga and O in crystalline oxides and hydroxides, r²SCAN's median miss was 20%, which misses our bar of 15%, LAK's 20% and HSE06's 18%. r²SCAN's were 20 to 26% too small at three Ga, 43% at the one Zn, and up to 17% too large at three O. With semicore potentials, which we tried afterwards, its median miss was 18%. We found none at In or H, or in a film."], "members": [{"member": "cell 1", "r²SCAN": 2.89, "LAK": 2.73, "HSE06": 3.03, "semicore r²SCAN": 2.89}, {"member": "cell 2", "r²SCAN": 2.65, "LAK": 2.49, "HSE06": 2.79, "semicore r²SCAN": 2.65}, {"member": "cell 3", "r²SCAN": 3.0, "LAK": 2.81, "HSE06": 3.15, "semicore r²SCAN": 2.99}, {"member": "cell 4", "r²SCAN": 3.05, "LAK": 2.86, "HSE06": 3.21, "semicore r²SCAN": 3.05}, {"member": "cell 5", "r²SCAN": 3.06, "LAK": 2.86, "HSE06": 3.22, "semicore r²SCAN": 3.05}, {"member": "cell 6", "r²SCAN": 2.92, "LAK": 2.73, "HSE06": 3.07, "semicore r²SCAN": 2.91}, {"member": "cell 7", "r²SCAN": 3.05, "LAK": 2.85, "HSE06": 3.2, "semicore r²SCAN": 3.04}], "agreement": {"margin": 0.02, "all methods": {"on_each_member's_sign": {"agree": 7, "disagree": 0}, "on_each_pair's_order": {"agree": 17, "disagree": 0, "too_close_to_tell": 4}}, "LAK against r²SCAN": {"on_each_member's_sign": {"agree": 7, "disagree": 0}, "on_each_pair's_order": {"agree": 17, "disagree": 0, "too_close_to_tell": 4}, "mean_difference": -0.184, "mean_absolute_difference_as_percent_of_the_mean_size": 6.3, "mean_absolute_difference_in_changes_between_members_as_percent_of_their_mean_size": 11.9}, "HSE06 against r²SCAN": {"on_each_member's_sign": {"agree": 7, "disagree": 0}, "on_each_pair's_order": {"agree": 18, "disagree": 0, "too_close_to_tell": 3}, "mean_difference": 0.15, "mean_absolute_difference_as_percent_of_the_mean_size": 5.1, "mean_absolute_difference_in_changes_between_members_as_percent_of_their_mean_size": 6.0}, "semicore r²SCAN against r²SCAN": {"on_each_member's_sign": {"agree": 7, "disagree": 0}, "on_each_pair's_order": {"agree": 17, "disagree": 0, "too_close_to_tell": 4}, "mean_difference": -0.00571, "mean_absolute_difference_as_percent_of_the_mean_size": 0.2, "mean_absolute_difference_in_changes_between_members_as_percent_of_their_mean_size": 3.6}}}]}